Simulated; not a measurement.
{"formula": "CaF2", "space_group": "Pnma", "property": "point defect", "of": {"defect": "La on Ca's site"}, "method": {"name": "r²SCAN supercell at one k-point, searched from several starting structures in PBEsol, corrected for its size, and set against HSE06's band edges", "program": "VASP 6.6.1, with our DFT code for the band edges and the permittivity, and pydefect 0.10.1 for the correction", "known_error": "Twenty donors' levels were 0.15 eV from measured ones on average, but the seven deeper than 0.1 eV were 0.4 off and the worst 1.4; formation energies were 0.5 eV off for Schottky and Frenkel pairs, nearly all in halides, and a like calculation of neutral oxygen vacancies was 0.8 eV off."}, "notes": ["Charges from +1 to −3 were calculated, in a supercell of 72 atoms whose images lie 9.8 Å apart. There, at one mean-value k-point, away from Γ, VASP relaxed 19 defect structures with PBEsol, and then, with r²SCAN, the best at each charge that the defect held. A relaxation stops, often at its first step in the second functional, once it is predicted to gain under 4 meV more in the first or 8 meV in the second, and that gain is counted. One that runs out of steps may have up to 50 meV left. The size correction (after Kumagai and Oba) uses a static permittivity of 10.0 to 11.6 by axis.", "Where La has a partly filled d or f shell, its levels are less sure, since r²SCAN misplaces such a shell.", "This La has its usual valence at a charge of +1, so at −2 the last electrons may be trapped on the host's atoms beside it. Only the nearest neighbours are listed, so longer bonds may be left out. HSE06 often makes so wide a gap too narrow, by a few tenths of an eV or, in the widest, by over 2 eV, so levels may lie further from one edge or both than is given, and one just inside the true gap may be missed. The edges' error also passes into the formation energies of charged states, and of those with a shallow or localised carrier.", "The remaining notes are on the crystal's structure and ground state.", "A real form can lie above another if it is made at high pressure or temperature. DFT can also misrank two forms, as r²SCAN puts rutile above anatase, and hcp Co above bcc.", "The gap of a halide in r²SCAN is typically 25 to 35% too narrow, by our tests."], "caution": "Some of these results are doubtful; see the notes after them.", "structure": {"cell": {"a": 5.927, "b": 3.563, "c": 6.972}, "sites": [["Ca", "4c", 0.2492, 0.25, 0.111], ["F", "4c", 0.3573, 0.25, 0.426], ["F", "4c", 0.479, 0.25, 0.8355]], "relaxed_in": "r²SCAN", "starting_structure": "a calculated one from the Materials Project"}, "values": {"host_band_gap_eV": 10.02, "stable_charges": [1, 0], "further_charges_may_be_stable": true, "transition_levels": [{"charges": "+1/0", "above_valence_band_eV": null, "below_conduction_band_eV": null}], "formation_energy_with_fermi_level_at_valence_band_top_eV": {"+1": -7.07, "0": null}, "formation_energy_with_fermi_level_in_mid_gap_eV": -2.06, "growth_for_these_energies": {"favours_the_defect": "most", "chemical_potentials_from_elements_at_0_K_eV": {"La": 0.0, "Ca": -0.61}, "in_equilibrium_with": ["elemental La", "solid LaF₃ from the Materials Project"]}, "unpaired_electrons": {"+1": 0, "0": 1}}, "ground_state": {"method": "r²SCAN", "program": "our DFT code", "energy_above_hull_meV_per_atom": 35, "magnetic_order": "none"}, "notes_on_the_results": {"notes": ["Aligned by the mean electrostatic potential, HSE06's valence-band top lies 1.04 eV below r²SCAN's, and its conduction-band bottom 0.25 eV above r²SCAN's, whose gap is 8.73 eV with the supercell's settings. Unless it is said below, a deep level stays put while those edges move, so its depth changes by that edge's shift.", "At a charge of +1, it has 9 F at 2.34 to 2.59 Å, where Ca had 9 F at 2.29 to 2.73 Å. At a charge of 0, with one unpaired electron and 71% of the atoms' spin on one La, it has 9 F at 2.37 to 2.68 Å, where Ca had 9 F at 2.29 to 2.73 Å. At a charge of −2, with one unpaired electron and 66% of the atoms' spin on one La, it has 8 F at 2.45 to 2.75 Å, where Ca had 9 F at 2.29 to 2.73 Å (of which 1 F is now 3.17 Å away), and lies 0.3 Å off the site.", "At a charge of −1 it or the atoms near it can rearrange, but the best such structure that was found misses being stable by 0.03 eV where it comes nearest: it has 9 F at 2.34 to 2.78 Å, where Ca had 9 F at 2.29 to 2.73 Å.", "The following capture's numbers are only for information, and aren't settled, since the energy of one of its two charges isn't. At a charge of 0 the defect can capture a hole from the valence-band top, which frees 8.90 eV. The atoms then move, by 2.9 amu^½ Å in mass-weighted distance, and give 1.60 eV to phonons, so the emission peaks at 7.30 eV. Of that relaxation, 0.66 eV is the correction for the cell's size, mostly for the ions' polarisation beyond it. The motion and its forces are only those within the cell. By the forces that set off that motion, the phonons' mean energy is 45 meV, and so the Huang–Rhys factor is 36. That makes the band 0.63 eV wide at half its height in the cold, and 0.75 eV at 300 K. The two states' parabolas cross 8.3 eV up, which is the classical barrier to capture without light. Any error in HSE06's gap passes into these energies.", "At a charge of 0 the electron settles on La, whose empty 4f levels r²SCAN puts too low, so that charge's energy and levels aren't settled. At a charge of −2 the electron settles on La, whose empty 4f levels r²SCAN puts too low, so that charge's energy and levels aren't settled. Whether a charge more negative than 0 is stable isn't known, since that turns on an energy that this method can't give.", "These numbers aren't settled, and are only for information. With the Fermi level at the valence-band top, the formation energy came out at 1.83 eV at a charge of 0, 11.48 eV at −1, 21.07 eV at −2 and 31.13 eV at −3. Counted from the valence-band top, the runs put the level (+1/0) at 8.90 eV and the level (0/−2) at 9.62 eV.", "F₂ is taken as no richer than at 1000 K and 1 bar, and all else is at 0 K. With the Fermi level less than 7.07 eV above the valence-band top its energy is below zero, so it would form until it had pushed the Fermi level back.", "The remaining notes are on the crystal's structure and ground state.", "The crystal lies 35 meV per atom above another structure of this formula, a measured one (COD 2300449) in space group Fm-3m."]}, "run_times": {"this_property": ["Our DFT code, r²SCAN single point (12 atoms, 60 k-points): 6 s on 4 vCPUs (AMD EPYC).", "Our DFT code, HSE06 single point (12 atoms, 32 k-points): 14 s on 16 vCPUs (AMD EPYC).", "Our DFT code, r²SCAN single point with band energies (12 atoms, 160 k-points, bands at 4 k-points): 9 s on 4 vCPUs (AMD EPYC).", "Our DFT code, r²SCAN DFPT Γ-point phonons, permittivity and Born charges with their ground state (12 atoms, 60 k-points, further k-points of its own for the field's response): 15 s on 16 vCPUs (AMD EPYC).", "pydefect, finite-size charge corrections, 22 runs: 2 to 3 s each on 4 vCPUs (AMD EPYC), summing to 55 s.", "Its runs, timed or not, include those on the perfect crystal, and any on an element, but not those behind its hull of competing phases."]}}